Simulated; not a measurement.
{"formula": "La3Ag4Al4", "space_group": "Immm", "property": "plasma frequency and Fermi velocity", "method": {"name": "r²SCAN", "program": "The DFT code and BoltzTraP2 26.3.1", "known_error": "In our tests on 28 metals, its plasma frequencies missed the measured ones by 13% in the median and were mostly too high, most of all in the magnets Fe and FeSn, at 1.7 and 2.6 times the measured."}, "notes": ["BoltzTraP2 interpolated the bands from 398 irreducible k-points. The sums over the Fermi surface are at 300 K, without spin–orbit coupling. The plasma frequency is Drude's, unscreened. All electrons are taken to have one mean free path λ, which isn't calculated. Correlations that make electrons heavier are left out."], "structure": {"cell": {"a": 4.182, "b": 4.61, "c": 26.96}, "sites": [["La", "2a", 0, 0, 0], ["La", "4j", 0.5, 0, 0.3503], ["Ag", "4i", 0, 0, 0.2525], ["Ag", "4j", 0.5, 0, 0.0975], ["Al", "4i", 0, 0, 0.4505], ["Al", "4j", 0.5, 0, 0.1952]], "relaxed_in": "r²SCAN", "starting_structure": "a calculated one from the Alexandria database"}, "values": {"plasma_frequency_eV": 3.55, "rms_fermi_velocity_1e5_m_per_s": 3.84, "resistivity_times_mean_free_path_1e-16_ohm_m2": 16.3, "lowest_plasma_frequency_eV": 2.79, "highest_plasma_frequency_eV": 4.5, "resistivity_times_mean_free_path_along_best_axis_1e-16_ohm_m2": 9.69, "resistivity_times_mean_free_path_along_worst_axis_1e-16_ohm_m2": 31.0}, "ground_state": {"method": "r²SCAN", "program": "dft", "energy_above_hull_meV_per_atom": 55, "magnetic_order": "none"}, "notes_on_the_results": {"notes": ["The plasma frequency is 4.50 eV along a, 3.14 along b and 2.79 along c, with a root mean square of 3.55. On their own k-mesh, these sums have 0.77 states per eV and atom at the Fermi level.", "The resistivity times λ is 9.69 × 10⁻¹⁶ Ω m² along a, 20.3 along b and 31.0 along c, with a harmonic mean of 16.3."]}, "run_times": {"this_property": ["r²SCAN single point with band energies, 5 runs (11 atoms, 200 k-points): from 14 s (bands at 67 k-points) to 25 s (bands at 320 k-points) on 16 vCPUs (AMD EPYC), summing to 1.7 min.", "BoltzTraP2, band interpolation and Boltzmann transport, 3 runs (11 atoms, 10 bands): from 4 s (67 irreducible k-points) to 6 s (398 irreducible k-points) on 4 vCPUs (AMD EPYC), summing to 16 s.", "Together these used 28 vCPU-minutes."]}}